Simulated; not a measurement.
{"formula": "Cs2CoPd2S4", "space_group": "Fmmm", "property": "relaxed structure and formation energy", "method": {"name": "r²SCAN+rVV10", "program": "dft"}, "notes": ["A learned potential took the relaxation's first steps, and DFT finished it. No distortion of lower symmetry was looked for, except any that an order of spins or orbitals brings, so the crystal may be unstable against one.", "The hull is built from a list of measured and predicted phases of these elements, in the same method. Most of those were relaxed by a learned potential and then loosely by DFT, which in a few left the potential's cell as it was.", "In our tests the cohesive energies of 22 transition metals missed by 0.4 eV per atom on average, and a compound carries its elements' errors in proportion.", "Our list of phases has no other structure of this formula, so none was compared.", "Its gap is called direct or indirect in the zone of the magnetic cell, which is 4 times as large as the crystal's primitive cell and folds its bands.", "r²SCAN's large moments can open a gap in a chalcogenide or pnictide of Fe, Co or Ni that is really a metal, as FeSe is, though a real gap may also be over twice as wide.", "r²SCAN+rVV10 can choose the wrong magnetic order, or give one to a crystal that really has none."], "caution": "Some of these results are doubtful; see the notes after them.", "values": {"formation_energy_eV_per_atom": -0.866, "energy_above_hull_meV_per_atom": 19, "cohesive_energy_eV_per_atom": 3.95, "band_gap_eV": 0.86, "gap_is_direct": false, "least_direct_gap_eV": 0.89, "density_g_per_cm3": 4.83, "volume_Å3_per_atom": 25.41, "magnetic_order": "antiferromagnetic", "kind_of_order_is_decided_in_this_method": true, "net_moment_μB_per_formula_unit": 0.0, "dimensions_of_bonding": 3, "is_polar": false, "nearest_neighbours_Å": {"Co–S": 2.22, "Pd–S": 2.36, "Cs–S": 3.56}, "neighbours": {"Cs": "8 S (2 at 3.56, 4 at 3.64 and 2 at 3.69 Å)", "Co": "4 S at 2.22 Å [CoS₄ square, angles 85 to 95°]", "Pd": "4 S at 2.36 Å [PdS₄ square, angles 79 to 101°]", "S": "1 Co at 2.22 Å, 2 Pd at 2.36 Å and 4 Cs (1 at 3.56, 2 at 3.64 and 1 at 3.69 Å)"}, "shortest_distances_of_other_pairs_Å": {"Co–Pd": 2.99, "Pd–Pd": 3.15, "Cs–Pd": 3.79, "Cs–Co": 3.91}, "lowest_mixture_of_other_formulas": [{"formula": "Cs2Pd3S4", "space_group": "Fmmm", "share_of_atoms": 0.667, "formation_energy_eV_per_atom": -0.896, "structure_is_from": "the Materials Project"}, {"formula": "Cs2Co3S4", "space_group": "Ibam", "share_of_atoms": 0.333, "formation_energy_eV_per_atom": -0.863, "structure_is_from": "the Materials Project"}], "energy_above_that_mixture_meV_per_atom": 19}, "structure": {"cell": {"a": 6.29, "b": 10.192, "c": 14.27}, "sites": [["Cs", "8i", 0, 0, 0.3366], ["Co", "4a", 0, 0, 0], ["Pd", "8e", 0.25, 0.25, 0], ["S", "16m", 0, 0.1607, 0.1052]], "relaxed_in": "r²SCAN+rVV10", "before_relaxation": {"source": "a calculated one, made by putting other elements into a structure from the Materials Project or the Crystallography Open Database and relaxing it with the learned potential PET-OMat", "space_group": "Fmmm", "cell": {"a": 6.449, "b": 10.141, "c": 14.88}, "sites": [["Cs", "8i", 0, 0, 0.3386], ["Co", "4a", 0, 0, 0], ["Pd", "8e", 0.25, 0.25, 0], ["S", "16m", 0, 0.1619, 0.1006]]}}, "notes_on_the_results": {"notes": ["Through its 4 S, Co shares edges with 4 Pd. Through its 4 S, Pd shares edges with 2 Co and 2 Pd. That count leaves out Cs.", "The formation energy is relative to bcc Cs, ferromagnetic fcc Co (lower in r²SCAN+rVV10 than its usual form), fcc Pd (ferromagnetic in r²SCAN+rVV10, unlike the real metal; the moments lower that metal by about 10 meV per Pd atom) and orthorhombic S₈.", "In its magnetic order, a distortion strains the crystal by up to 1.1% and shifts atoms by up to 0.02 Å, which is averaged out in the structure that is given."], "on_the_method": {"known_error": "On compounds with a large volume per atom in our tests, it missed measured formation enthalpies by 0.06 eV per atom and volumes by 1.7% on average. Its competing phases and elements may have used any of our builds. Put on one zero, their energies agreed within 0.13 meV per atom in nine of ten, but about one magnetic run in fifty ended in another state."}}, "run_times": {"relaxation_and_ground_state": ["r²SCAN+rVV10 single point, 6 runs (9 atoms): from 5 s (84 k-points, light settings) to 14 s (84 k-points, spin-polarised, light settings) on 4 vCPUs, summing to 53 s.", "r²SCAN+rVV10 single point, 13 runs (spin-polarised): from 5 s (18 atoms, 48 k-points, light settings) to 2.6 min (36 atoms, 64 k-points) on 16 vCPUs, summing to 8.4 min.", "r²SCAN+rVV10 relaxation, 3 runs (spin-polarised, 6 steps): from 7 s (9 atoms, 84 k-points) to 1.7 min (36 atoms, 24 k-points) on 16 vCPUs, summing to 2.8 min.", "r²SCAN+rVV10 single point with band energies, 3 runs (36 atoms, 64 k-points, spin-polarised): from 3.8 min (bands at 117 k-points) to 4.8 min (bands at 46 k-points) on 16 vCPUs (Intel Xeon), summing to 12 min.", "Together these used 6.3 vCPU-hours."]}}